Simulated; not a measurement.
{"formula": "MnInGaS4", "space_group": "R3m", "property": "Bader charges", "method": {"name": "r²SCAN+rVV10, with Bader's analysis of the density", "program": "our DFT code", "known_error": "In our tests on over 100 crystals, our DFT code's and VASP's mean charges of an element differed by 0.01 e in the median, and by about 0.3 e at most, in perchlorates, where our DFT code's match a calculation with all the electrons."}, "notes": ["Sites are numbered by element in the order of the structure's list, and are given only where an element's atoms differ by 0.05 e or more.", "A Bader charge is not an oxidation state: in a salt it's usually smaller, and in an alloy it also counts how the atoms share the space.", "Our own script averages the atoms' charges, and gives any maximum of the density on a bond between two like atoms of a non-metal or metalloid to those atoms.", "Electrons between the atoms, as in an electride, count as an atom's unless the density has a maximum there.", "The remaining notes are on the crystal's structure and ground state.", "A non-collinear magnetic order, of which none was calculated, may be lower.", "r²SCAN+rVV10 can give a metal moments that are too large, or that the real one lacks, and can choose the wrong order."], "caution": "The crystal's structure or ground state is in some doubt; see the notes after the results.", "structure": {"cell": {"a": 3.801, "c": 36.214}, "sites": [["Mn", "3a", 0, 0, 0], ["In", "3a", 0, 0, 0.228], ["Ga", "3a", 0, 0, 0.4564], ["S", "3a", 0, 0, 0.1001], ["S", "3a", 0, 0, 0.3543], ["S", "3a", 0, 0, 0.5191], ["S", "3a", 0, 0, 0.9311]], "relaxed_in": "r²SCAN+rVV10", "starting_structure": "a calculated one from the Open Quantum Materials Database"}, "values": {"mean_charges_e": {"Mn": 1.2, "In": 1.44, "Ga": 1.29, "S": -0.98}, "charges_of_unlike_sites_e": {"S1": -0.82, "S2": -1.12, "S3": -1.0, "S4": -0.99}, "mean_basin_volumes_Å3": {"Mn": 13.4, "In": 14.9, "Ga": 13.2, "S": 27.4}}, "ground_state": {"method": "r²SCAN+rVV10", "program": "our DFT code", "energy_above_hull_meV_per_atom": 89, "magnetic_order": "antiferromagnetic"}, "notes_on_the_results": {"notes": ["The remaining notes are on the crystal's structure and ground state.", "In its magnetic order, a distortion strains the crystal by up to 0.3% and shifts atoms by up to 0.02 Å, which is averaged out in the structure that is given.", "The ground state's bands, in r²SCAN+rVV10, touch or overlap only slightly, and that functional can close a real gap."]}, "run_times": {"this_property": ["Our DFT code, r²SCAN+rVV10 single point with Bader charges (14 atoms, 392 k-points, spin-polarised): 60 s on 16 vCPUs (AMD EPYC)."]}}